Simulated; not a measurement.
{"defect": "a vacancy of O", "passivant": "F", "place": "0.7 Å into the amorphous InGaZnO₄ from interface 2, amorphous InGaZnO₄ over amorphous SiO₂", "stack": "amorphous SiO₂ on amorphous InGaZnO₄", "series": ["the passivants of one O vacancy (at O222, a vacancy of O) in a stack of amorphous SiO₂ on amorphous InGaZnO₄, by the passivant", "F at the O vacancy of amorphous SiO₂ in a stack of amorphous SiO₂ on amorphous InGaZnO₄, by its depth at interface 2, amorphous InGaZnO₄ over amorphous SiO₂"], "model": "The clean cell has 245 atoms and is 11.0 × 11.0 Å in the plane. It repeats 14 Å of amorphous InGaZnO₄ and 12 Å of amorphous SiO₂, with no vacuum. The periodic stack has 14 Å of amorphous InGaZnO₄ and 12 Å of amorphous SiO₂, with two abrupt interfaces and no hydrogen. Both glasses were melted and quenched together, with walls to keep their cations from mixing, on the learned potential NEP89, and then annealed on the learned potential PET-MAD, while a restraint kept the layers from polarising along the normal. This one was chosen from 8 that r²SCAN relaxed, by their energies, gaps, built-in fields and odd coordinations. r²SCAN aged it by keeping whichever of 644 local disturbances lowered it, and relaxed its atoms and its period at a fixed area. The disorder of so small a cell leaves a built-in field of about 0.6 V/nm in the amorphous SiO₂, in r²SCAN. It is one model of many possible local structures.", "method": "Plane-wave PAW DFT in our DFT code, with waves that fade out about a cutoff of 510 eV and end at 561, the one k-point (¼, ¼, ¼) and 0.01 eV of Gaussian smearing. The meta-GGA r²SCAN and the screened hybrid HSE06 each relaxed all the atoms, at a fixed lattice. The learned potential PET-MAD, which knows no charge, relaxed 50 starts of the bare defect and 46 with the passivant, and proposed their forms. Rough neutral single points, and then the relaxed states' orbitals, suggested which charges could be stable with the Fermi level between about -1.2 and 4.2 eV on HSE06's scale below. No charge past ±4 was tried, nor past ±2 in a cell that differs from the clean one only by an O atom or an added H. r²SCAN relaxed the likeliest forms, and any that were built by rule, with the charge +2, +1 or 0 when bare and +1 or 0 with the passivant. In each charge that the bare defect or the passivated one held, it also relaxed any new form among the lowest two that another learned potential found from those forms and 32 or more distortions. For the bare and the passivated defect that search had two rounds, whose starts and forms are counted together, repeats included. The second had more and other distortions, and handed up to twice as many forms to r²SCAN. HSE06 relaxed the lowest of them, and further starts. Each charge's lowest state was then solved again with a free spin and a search for lower electronic states. A charge counts only if it stays at the defect, and its periodic images are removed by this study's own solution of Komsa and Pasquarello's model for layered dielectrics. The single points are only of the charges that HSE06 holds. So small a cell can't show a shallow level. A layer's band edges are calculated apart, in the same functional on a k-mesh, and lined up by the potential at its inner atoms. They are the bulk material's, and lack a thin layer's confinement, though a monolayer's are those of the lone sheet. A crystal's have r²SCAN's shift from spin–orbit coupling, which nothing else has, and a glass's lie in the tails of its bands. No energy has vibrations or temperature.", "known_errors": "Against 10 measured activation energies of H₂'s reaction with dangling bonds and of the H's loss, with zero-point terms, HSE06 was 0.35 eV off on average (16% of their size). That missed our marks, but beat predicting no change between like cases. The others' mean misses were: HISS 0.36 eV (17%), r²SCAN 0.39 eV (18%). At the Si and Ge of a channel, its barriers counted from H₂ in the gas were on average 0.33 eV too low (21%), and its energies to free an H atom 0.48 eV too high (18%). Some of the measured barriers count from H₂ dissolved in the oxide, which could move that first error by 0.1 eV (6%) either way. Those are all in Si, SiGe, SiC or SiO₂, and no other material's, passivant's or step's energy was checked. r²SCAN's anharmonic X–H stretches were on average 2.6% from 12 measured ones, some of them on free surfaces. That failed our check, as it did no better between like cases than predicting no change. Against 10 measured levels of dangling bonds at Si and SiC under SiO₂, HSE06 was 0.58 eV off on average (28% of the gap). That failed our check, as it did no better between like cases than predicting no change. On Si its +1/0 levels were on average 0.31 eV too low (28%), and its 0/−1 levels 0.13 eV too high (12%). On SiC those of a C adatom over a second-layer C, which may not be the measured centre, were 2.01 eV too high (62%). Against 46 measured levels of main-group defects in bulk crystals, placed in the middle of such stacks' channels, HSE06 gave a value for 43, and was 0.13 eV off on average (7% of the gap). That missed our marks, but beat predicting no change between like cases. Against 24 measured levels of transition metals placed likewise, HSE06 was 0.18 eV off on average (13% of the gap). That passed our check. Against 9 measured levels in insulators, which are less surely assigned, HSE06 gave a value for 7, and was 0.54 eV off on average (8% of the insulator's calculated gap), mostly too low. That missed our marks, but beat predicting no change between like cases. Against 36 measured valence offsets at insulators, HSE06 was 0.73 eV off on average (36% of their size), mostly too low. That missed our marks, but beat predicting no change between like cases. HSE06's isotropic hyperfine couplings were a median of 22% from 9 measured ones. That missed our marks, but beat predicting no change between like cases. This stack's HSE06 barrier for holes from amorphous InGaZnO₄ into amorphous SiO₂, as a mean over its interfaces, is 0.81 eV (51%) under one laboratory's measurement. A 4×4 k-mesh moved r²SCAN's formation energies of seven defects by up to 0.03 eV (about 1%) in a stack on Si that is 12 Å wide, and a Si vacancy's by 0.18 eV (about 5%) in one of 11 Å. The search for forms had one round unless the method says two, and it can miss a lower one, above all in a glass. After one round, a harder search put some charge over 0.1 eV lower in r²SCAN in 18 of 70 random defects, by 0.55 eV on average (19% of those formation energies) and up to 1.3. After two, a third round did so in 8 of 50 others, by 0.47 eV on average (23% of those formation energies) and up to 1.0. A state with fewer than two unpaired electrons had our DFT code's light search for lower electronic states, and its standard one lowered none of 180 such states. In 139 defects, VASP's r²SCAN levels on the same structures differed by 0.02 eV on average (0.8% of the first layer's HSE06 gap). In 73 cases drawn at random, a wider search from another seed found a passivated form over 0.1 eV lower in r²SCAN for 21, by up to 3.44 eV (74% of its binding energy). In 69 cases, VASP's r²SCAN binding energy on the same structures differed by 0.03 eV on average (0.5%).", "notes": ["The lone interstitial: In HSE06's charge −1 it brings the new bonds In21–O82 and Si166–F246. Charge +1 is lower in part of the gap, with holes in a new bond between two of the stack's anions beside the F.", "Bare: In charge +1 the atoms ended in different forms in HSE06 and r²SCAN, so part of their difference is one of structure.", "Bare: No vacancy was annealed. An ionic glass can close up around an ionised one, so charge +2 may reach lower forms, which would raise its levels. In two bulk cells of amorphous IGZO, anneals gained 0.5 to 0.9 eV, though much of that may have been the glass's own ageing.", "Bare: A level within about 1 eV of an edge of amorphous InGaZnO₄ may be that of a carrier which the glass traps by itself, beside the defect.", "Bare: At a level outside the gap of amorphous InGaZnO₄, one of the two charges would in time give its carrier to those bands. It stays at the defect here, since this thin cell's gap is wider or its own atoms hold it.", "With the passivant: Other charges were tried only in r²SCAN, which gave none that HSE06 took up. This cell can't show a shallow level."], "conventions": "Edges, levels and orbitals count from each functional's own valence edge of amorphous InGaZnO₄, where that layer comes nearest to the bare defect, though a lone interstitial inside that layer counts from the edge at its own place. A built-in field makes that edge vary with depth, which moves any energy that changes the charge. A binding energy is what it takes to remove the passivant, and a reaction energy is negative where passivation gives energy off. An energy at an edge or at mid-gap has the Fermi level there in amorphous InGaZnO₄, and each defect in its lowest held charge. Atoms keep their numbers in the clean stack, added ones follow those, and z runs across the layers. Each near atom is at its periodic image nearest the defect, so a bond may cross the cell's edge. An IAO charge is an atom's charge in our DFT code's intrinsic atomic orbitals.", "band_edges_eV": {"HSE06": {"amorphous InGaZnO₄": {"valence": 0.0, "conduction": 2.62}, "amorphous SiO₂": {"valence": -1.16, "conduction": 6.31}}, "HISS": {"amorphous InGaZnO₄": {"valence": 0.0, "conduction": 3.55}, "amorphous SiO₂": {"valence": -1.32, "conduction": 7.22}}, "TASK": {"amorphous InGaZnO₄": {"valence": 0.0, "conduction": 2.47}, "amorphous SiO₂": {"valence": -1.38, "conduction": 7.12}}, "r²SCAN": {"amorphous InGaZnO₄": {"valence": 0.0, "conduction": 1.51}, "amorphous SiO₂": {"valence": -1.17, "conduction": 5.19}}}, "binding_energy_eV": {"against a free F atom": {"with both in charge +1": {"HSE06": 5.86, "HISS": 6.12, "r²SCAN": 7.31}, "at the valence edge": {"HSE06": 2.4, "HISS": 1.93, "r²SCAN": 3.57}, "at mid-gap": {"HSE06": 3.71, "HISS": 3.7, "r²SCAN": 4.32}, "at the conduction edge": {"HSE06": 5.02, "HISS": 5.48, "r²SCAN": 5.08}}, "against interstitial F, as found at one place 3.8 Å into the amorphous SiO₂": {"at the valence edge, with that as the fluoride ion": {"HSE06": 2.26}, "at mid-gap, with that as the fluoride ion": {"HSE06": 2.26}, "at the conduction edge, with that as the fluoride ion": {"HSE06": 2.26}, "at the valence edge, with that in its lowest charge, which in HSE06 is +1": {"HSE06": 0.77}}}, "reaction_energy_at_mid-gap_eV": {"exchanging atoms with F₂ molecules": {"HSE06": -2.93, "HISS": -3.05, "r²SCAN": -3.47}, "from HF, giving off 1/2 H₂": {"HSE06": -0.03, "HISS": -0.01}}, "effect on the gap of amorphous InGaZnO₄": {"bare, it has the charge +2 across the gap, as a fixed charge or an ionised donor; with the passivant, it has the charge +1 across the gap, as a fixed charge or an ionised donor": ["HSE06", "HISS", "r²SCAN"]}, "lowest_held_charges_as_the_Fermi_level_rises_through_that_gap": {"bare": {"HSE06": ["+2"], "HISS": ["+2"], "TASK": ["+2"], "r²SCAN": ["+2"]}, "passivated": {"HSE06": ["+1"], "HISS": ["+1"], "r²SCAN": ["+1"]}}, "charge_transition_levels_eV": {"bare": {"+2/+1, which are never the lowest together in HSE06": {"HSE06": 3.46, "HISS": 4.19, "TASK": 2.81, "r²SCAN": 3.74}, "+2/0": {"HSE06": 3.21, "HISS": 3.94, "TASK": 2.49, "r²SCAN": 2.26}, "+1/0, which are never the lowest together in HSE06": {"HSE06": 2.96, "HISS": 3.69, "TASK": 2.17, "r²SCAN": 0.78}}, "passivated": "No deep level was found."}, "agreement_of_the_functionals": {"spread_of_the_binding_energy_at_mid-gap": "0.62 eV, or 17% of HSE06's binding energy", "all_give_the_reaction_with_the_elements_one_sign": true, "all_give_one_effect_on_the_gap": true}, "bare_at_mid-gap_in_HSE06": [{"charge": "+2", "net_spin_moment_mu_B": 0, "atoms": [{"atom": "Si152", "bonds_angstrom": {"O217": 1.61, "O118": 1.64, "O99": 1.661, "O90": 1.699}, "bond_angles_degrees": [97.2, 100.8, 102.8, 107.8, 124.0, 126.1], "iao_charge": 1.82, "iao_charge_in_the_clean_stack": 1.81}, {"atom": "Zn59", "bonds_angstrom": {"O119": 1.923, "O95": 1.943, "O117": 2.023, "O181": 2.073}, "bond_angles_degrees": [85.2, 95.3, 111.6, 111.9, 115.6, 128.5], "iao_charge": 1.5, "iao_charge_in_the_clean_stack": 1.54}, {"atom": "In29", "bonds_angstrom": {"O213": 1.974, "O218": 2.054, "O119": 2.179, "O122": 2.224, "O115": 2.251}, "iao_charge": 1.31, "iao_charge_in_the_clean_stack": 1.27}, {"atom": "Ga17", "bonds_angstrom": {"O108": 1.811, "O189": 1.82, "O140": 1.83, "O114": 1.864}, "bond_angles_degrees": [95.9, 99.3, 112.1, 114.1, 114.3, 118.1], "iao_charge": 1.07, "iao_charge_in_the_clean_stack": 1.08}, {"atom": "O181", "bonds_angstrom": {"Zn57": 1.919, "Zn55": 1.95, "Ga2": 1.957, "Zn59": 2.073}, "bond_angles_degrees": [91.1, 95.2, 111.5, 114.2, 114.7, 124.1], "iao_charge": -1.19, "iao_charge_in_the_clean_stack": -1.08}, {"atom": "In39", "bonds_angstrom": {"O92": 2.03, "O117": 2.047, "O228": 2.078, "O180": 2.083}, "bond_angles_degrees": [79.1, 106.2, 109.9, 111.6, 120.3, 126.8], "iao_charge": 1.29, "iao_charge_in_the_clean_stack": 1.26}, {"atom": "O90", "bonds_angstrom": {"Si155": 1.664, "Si152": 1.699}, "bond_angles_degrees": [123.4], "iao_charge": -0.92, "iao_charge_in_the_clean_stack": -0.99}], "distances_across_the_defect_angstrom": {"Zn59–In29": 3.46, "Si152–In29": 3.96, "Si152–Zn59": 4.46}, "new_bonds_angstrom": {"Zn55–O189": 2.14, "Zn59–O181": 2.07, "O90–Si152": 1.7}, "broken_bonds_angstrom": {"Ga17–O181": 2.98, "In39–O90": 3.52, "Zn59–O90": 3.67}, "largest_move_of_a_host_atom_angstrom": {"within 5 Å": 1.19, "beyond": 0.91}, "included_correction_for_periodic_images_eV": 0.05}], "passivated_in_HSE06": [{"charge": "+1", "net_spin_moment_mu_B": 0, "atoms": [{"atom": "F246", "bonds_angstrom": {"Si152": 1.708, "In29": 2.241}, "bond_angles_degrees": [129.7], "iao_charge": -0.52}, {"atom": "Ga17", "bonds_angstrom": {"O108": 1.814, "O189": 1.816, "O140": 1.824, "O114": 1.873}, "bond_angles_degrees": [95.1, 98.8, 112.8, 114.3, 114.9, 117.8], "iao_charge": 1.07, "iao_charge_in_the_clean_stack": 1.08}, {"atom": "O181", "bonds_angstrom": {"Zn57": 1.927, "Ga2": 1.936, "Zn55": 1.952, "Zn59": 2.133}, "bond_angles_degrees": [89.5, 94.7, 112.3, 113.6, 115.0, 125.1], "iao_charge": -1.18, "iao_charge_in_the_clean_stack": -1.08}, {"atom": "In39", "bonds_angstrom": {"O92": 2.061, "O117": 2.062, "O228": 2.072, "O180": 2.08}, "bond_angles_degrees": [79.2, 104.3, 111.0, 112.0, 113.0, 130.2], "iao_charge": 1.3, "iao_charge_in_the_clean_stack": 1.26}, {"atom": "O90", "bonds_angstrom": {"Si155": 1.595, "Si152": 1.796}, "bond_angles_degrees": [135.6], "iao_charge": -0.93, "iao_charge_in_the_clean_stack": -0.99}, {"atom": "Zn59", "bonds_angstrom": {"O119": 1.931, "O95": 1.954, "O117": 2.028, "O181": 2.133}, "bond_angles_degrees": [83.7, 92.1, 107.6, 110.2, 120.8, 127.4], "iao_charge": 1.51, "iao_charge_in_the_clean_stack": 1.54}], "new_bonds_angstrom": {"In29–F246": 2.24, "Zn55–O189": 2.19, "Zn59–O181": 2.13, "O90–Si152": 1.8, "Si152–F246": 1.71}, "broken_bonds_angstrom": {"Ga17–O181": 3.0, "In39–O90": 3.41, "Zn59–O90": 3.72}, "largest_move_of_a_host_atom_angstrom": {"within 5 Å": 1.2, "beyond": 0.53}, "included_correction_for_periodic_images_eV": -0.06, "near_atoms_angstrom": {"F246": [0.0, 0.0, 0.0], "Si152": [0.6, -0.03, -1.6], "In29": [-0.24, -1.67, 1.47], "O90": [2.21, -0.05, -0.79], "O99": [-1.02, 0.08, -2.15], "Zn59": [0.42, 1.59, 2.02], "O118": [0.84, -1.62, -2.11], "O95": [-1.36, 2.05, 1.38], "O217": [1.02, 1.5, -2.16], "O119": [0.81, -0.17, 2.71], "O213": [0.3, -2.99, 0.06], "O218": [-1.85, -0.75, 2.4], "Ga15": [-2.65, 0.86, 2.01], "Si153": [1.09, -3.03, -1.33], "Si154": [-2.34, 0.92, -2.48], "Zn42": [-1.9, 3.18, -0.23], "O117": [2.15, 2.6, 1.69], "Si155": [3.72, 0.18, -1.26], "In39": [3.08, 3.16, -0.07], "O228": [4.3, 1.68, -0.84], "O181": [0.25, 2.91, 3.69], "Zn55": [-1.64, 3.17, 3.26], "O180": [2.0, 4.66, -1.03], "Zn57": [1.4, 4.26, 2.95], "Ga2": [0.92, 2.2, 5.36], "O92": [4.33, 4.77, 0.2], "O140": [0.35, -4.78, 4.88], "O189": [-2.0, 4.19, 5.16], "O108": [0.72, 3.65, 6.44], "Ga17": [-0.46, 4.89, 5.82], "O114": [-0.66, -5.11, 7.39]}}], "higher_forms_with_the_passivant": {"charge +1": {"r²SCAN": [{"eV_higher": 0.32, "net_spin_moment_mu_B": 0, "new_bonds_angstrom": {"In29–F246": 2.41, "Si152–F246": 1.66}}, {"eV_higher": 0.54, "net_spin_moment_mu_B": 0, "new_bonds_angstrom": {"In29–O211": 2.11, "Si152–F246": 1.64}, "broken_bonds_angstrom": {"Ga6–O81": 2.74, "In29–O119": 4.12, "In29–O122": 3.71}}, {"eV_higher": 1.06, "net_spin_moment_mu_B": 0, "new_bonds_angstrom": {"In29–F246": 2.29, "Zn43–O99": 2.02, "Zn55–O189": 2.19, "Zn59–O181": 2.11, "O90–Si152": 1.64, "Si152–F246": 1.64}, "broken_bonds_angstrom": {"Ga17–O181": 2.99, "In39–O90": 3.43, "Zn43–O87": 2.92, "Zn44–O89": 3.24, "Zn59–O90": 3.75, "O99–Si152": 2.77}}]}}, "charges_tried_and_not_held_with_the_passivant": {"r²SCAN": {"0": "an electron lay in the stack's own empty states, wholly or in part"}}, "run_times": ["r²SCAN relaxation in our DFT code, 60 runs (244 to 246 atoms): 80 to 1,018 s each on 16 vCPUs (AMD EPYC, Intel Xeon).", "search of the defect's forms with the learned potential PET-MAD, 6 runs (244 to 246 atoms): 204 to 590 s each on 16 vCPUs (AMD EPYC, Intel Xeon).", "r²SCAN single point with a search for lower states in our DFT code, 11 runs (244 to 246 atoms): 123 to 272 s each on 16 vCPUs (AMD EPYC, Intel Xeon).", "r²SCAN rough single points on the proposed forms in our DFT code, 14 runs (244 to 246 atoms): 39 to 174 s each on 16 vCPUs (AMD EPYC, Intel Xeon).", "relaxations with a learned potential, and not DFT, 13 runs (244 to 246 atoms): 6 to 21 s each on one shared H100.", "HSE06 relaxation in our DFT code, 6 runs (244 to 246 atoms): 18 to 33 s each on one H200.", "HSE06 single point with a search for lower states in our DFT code, 7 runs (244 to 246 atoms): 33 to 50 s each on one H200.", "HSE06 relaxation in our DFT code, 2 runs (244 atoms): 298 to 672 s each on 16 vCPUs (AMD EPYC).", "HSE06 relaxation in our DFT code, 3 runs (244 to 246 atoms): 17 to 69 s each on one H100.", "HSE06 single point with a search for lower states in our DFT code (244 atoms): 713 s on 32 vCPUs (AMD EPYC).", "HISS single point with a search for lower states in our DFT code, 2 runs (244 atoms): 56 to 62 s each on one H100.", "HISS single point with a search for lower states in our DFT code, 3 runs (244 to 245 atoms): 49 to 61 s each on one H200.", "TASK single point with a search for lower states in our DFT code, 4 runs (244 to 245 atoms): 119 to 270 s each on 16 vCPUs (AMD EPYC)."]}